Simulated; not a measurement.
{"material": "Cu on InGaP₂(001)", "family": "semiconductors under one contact", "design": {"semiconductor": "InGaP2", "face": "(001)", "contact": "Cu"}, "name": "Cu on InGaP₂(001)", "semiconductor": "InGaP2", "semiconductor_face": "(001)", "contact": "Cu", "contact_structure": "fcc", "contact_space_group": "Fm-3m", "spin": "none, so any magnetic order is left out", "terminating_element": null, "segregated_element": null, "method": "Periodic cells of alternating semiconductor and contact, each with two interfaces and its own orientation of the contact, which takes the strain. The learned potential PET-MAD chose each cell's endings and arrangement. Our DFT code then relaxed all but the semiconductor's middle in r²SCAN (PAW, 480 eV). A barrier joins r²SCAN's Fermi level to the bulk's HSE06 band edges through the electrostatic potential in that middle, with spin–orbit coupling in the valence edge. It and the interface energy are means of the cell's two interfaces. The interface energy is against the bulk semiconductor and the strained contact, whose strain energy is the learned potential's, at the chemical potentials given, which are in the middle of any range that is left free, and against the pure element for any added atoms. That with no reservoir has each cell at the potentials that favour it least, of those that the two crystals allow with the difference between the two mixed elements held as given. A relaxation has settled once its forces are under 0.12 eV/Å and the next step promises under 0.03 eV, or once they are under 0.35 eV/Å and two steps have gained under 0.03 eV.", "check_against_measurements": {"summary": "The calculated electron barriers were compared with 84 published values, for cleanly laid metals and a few silicides on 16 semiconductors, and their difference between two semiconductors under one contact was 0.42 eV off (root mean square), or 0.38 eV without two partly finished cases. Diamond, SiC, GaN and ZnO were then set aside, as their barriers had been 0.6 to 1.2 eV off in separate checks of changing the contact, and on the other eleven it was 0.30 eV off, against 0.58 eV for predicting none, with barriers that were 0.16 eV too low on average, and nearly 0.4 eV on ZnS, ZnTe and CdTe. The difference between two contacts on one III–V crystal was worse than predicting none, and so was that between two nitrides or other such compounds on Si or Ge. On Ge, counting a later comparison, six of the seven contacts that were calculated under 0.35 eV measure 0.49 to 0.60. The ordered alloys, InAs, GaSb, AlSb, AlP, BP, BAs, BeTe, CdSe, the polar faces of CdS, compound contacts on any of these but Si and Ge, hole barriers, interface energies and the effect of changing the face are unchecked.", "properties": {"electron barrier": {"bar": "missed, with an error in a change of 0.42 eV, against a bar of 0.40 and 1.50 for predicting no change, once two partly finished cases are counted", "least_change_taken_as_resolved": "0.45 eV"}}, "failed": {"a barrier's change between two contacts on one III–V crystal": "an error in a change of 0.22 eV, against a bar of 0.40 and 0.17 for predicting no change", "a barrier's change between two nitrides or other such compounds on Si or Ge": "an error in a change of 0.36 eV, against a bar of 0.40 and 0.26 for predicting no change"}}, "notes": ["every interface is clean and at 0 K; the search lets the outer 3 to 4 Å of each crystal mix, which for a reactive metal can take up most or all of the contact, as that may be only 11 Å thick", "the search is short and can miss the lowest arrangement, and the barriers have no image lowering or band bending", "the k-mesh is shifted to leave out the zone's centre, so states at a band's very edge aren't sampled; a negative barrier means that the Fermi level lies in the band, and its size is rough", "VASP supplied the band edges' small steps from the k-mesh to the true extrema, and the spin–orbit shift", "the two mixed elements' chemical potentials differ as the energies of formation of InP and GaP do, or as nearly as the contact allows", "InGaP₂ is an ordered crystal, which stands for the alloy with equal parts"], "caution": "Some of these results are doubtful; see the notes after them.", "electron_barrier_eV": 0.88, "hole_barrier_eV": 0.85, "hse06_band_gap_eV": 1.73, "interface_energy_J_per_m2": 1.06, "interface_energy_with_no_reservoir_J_per_m2": 1.17, "values_are": "means over the cells", "cells_without_a_result": 0, "barrier_standard_error_eV": 0.07, "barrier_standard_error_is": "from the 0.14 eV by which such a contact's cells usually scatter", "chemical_potentials_against_the_elements_eV": {"In": -0.35, "Ga": -0.64, "P": -0.35, "Cu": 0.0}, "cells": [{"contact_face": "(100)", "contact_strains_percent": [0.1, 0.1], "area_angstrom2": 64.1, "formula": "Cu81Ga16In16P34", "electron_barrier_eV": 1.04, "hole_barrier_eV": 0.7, "interface_energy_J_per_m2": 1.07, "rough_electron_barriers_at_the_semiconductors_upper_and_lower_faces_from_the_field_in_its_middle_eV": [0.86, 1.22], "k_mesh": [4, 4, 1], "largest_force_eV_per_angstrom": 0.033, "relaxation_settled": true, "thickest_mixed_layer_angstrom": 0.1, "contact_atoms": 81, "contact_atoms_over_3.6_angstrom_from_the_semiconductors": 56, "structure_from_the_learned_potential": {"lattice_angstrom": [[8.004, 0.0, 0.0], [0.0, 8.004, 0.0], [3.49, 1.923, 38.101]], "species": ["Cu", "Cu", "Cu", "Cu", "Cu", "Cu", "Cu", "Cu", "Cu", "Cu", "Cu", "Cu", "Cu", "Cu", "Cu", "Cu", "Cu", "Cu", "Cu", "Cu", "P", "P", "In", "In", "In", "In", "P", "P", "P", "P", "Ga", "Ga", "Ga", "Ga", "P", "P", "P", "P", "In", "In", "In", "In", "P", "P", "P", "P", "Ga", "Ga", "Ga", "Ga", "P", "P", "P", "P", "In", "In", "In", "In", "P", "P", "P", "P", "Ga", "Ga", "Ga", "Ga", "P", "P", "P", "P", "In", "In", "In", "In", "P", "P", "P", "P", "Ga", "Ga", "Ga", "Ga", "P", "P", "Cu", "P", "P", "Cu", "Cu", "Cu", "Cu", "Cu", "Cu", "Cu", "Cu", "Cu", "Cu", "Cu", "Cu", "Cu", "Cu", "Cu", "Cu", "Cu", "Cu", "Cu", "Cu", "Cu", "Cu", "Cu", "Cu", "Cu", "Cu", "Cu", "Cu", "Cu", "Cu", "Cu", "Cu", "Cu", "Cu", "Cu", "Cu", "Cu", "Cu", "Cu", "Cu", "Cu", "Cu", "Cu", "Cu", "Cu", "Cu", "Cu", "Cu", "Cu", "Cu", "Cu", "Cu", "Cu", "Cu", "Cu", "Cu", "Cu", "Cu", "Cu", "Cu"], "cartesian_positions_angstrom": [[6.034, 0.009, -14.176], [2.033, 4.01, -14.175], [0.461, 0.81, -14.135], [4.463, 4.812, -14.135], [3.601, 7.211, -14.133], [7.603, 3.209, -14.132], [6.843, 5.581, -14.125], [1.224, 6.441, -14.124], [2.841, 1.58, -14.125], [5.226, 2.439, -14.124], [5.222, 6.376, -12.395], [1.22, 2.374, -12.394], [6.846, 1.642, -12.39], [2.845, 5.644, -12.39], [0.391, 4.808, -12.372], [7.676, 7.216, -12.369], [4.391, 0.804, -12.371], [3.676, 3.214, -12.368], [2.028, 0.007, -12.161], [6.032, 4.01, -12.16], [6.031, 8.008, -11.014], [2.03, 4.005, -11.014], [5.99, 2.433, -9.872], [1.988, 6.435, -9.872], [6.006, 5.58, -9.867], [2.004, 1.577, -9.868], [8.002, 6.008, -8.332], [4.0, 2.006, -8.332], [3.998, 6.008, -8.333], [8.0, 2.006, -8.333], [-0.052, 0.008, -7.028], [0.06, 4.003, -7.029], [4.062, 8.005, -7.029], [3.95, 4.011, -7.027], [6.006, -0.0, -5.679], [6.007, 4.002, -5.74], [2.005, 8.004, -5.74], [2.004, 4.002, -5.679], [6.003, 6.003, -4.164], [6.003, 2.001, -4.164], [2.001, 6.003, -4.164], [2.001, 2.001, -4.164], [8.004, 6.003, -2.616], [0.0, 2.001, -2.616], [4.002, 6.003, -2.616], [4.002, 2.001, -2.616], [0.0, 0.0, -1.308], [0.0, 4.002, -1.308], [4.002, 8.004, -1.308], [4.002, 4.002, -1.308], [6.003, 0.0, 0.0], [6.003, 4.002, 0.0], [2.001, 8.004, 0.0], [2.001, 4.002, 0.0], [6.003, 6.003, 1.549], [6.003, 2.001, 1.549], [2.001, 6.003, 1.549], [2.001, 2.001, 1.549], [8.004, 6.003, 3.098], [0.0, 2.001, 3.098], [4.002, 6.003, 3.098], [4.002, 2.001, 3.098], [0.0, 0.0, 4.406], [0.0, 4.002, 4.406], [4.002, 8.004, 4.406], [4.002, 4.002, 4.406], [6.006, -0.025, 5.714], [6.003, 4.019, 5.701], [1.997, 8.013, 5.709], [2.002, 3.981, 5.723], [6.004, 2.008, 7.21], [2.001, 6.008, 7.241], [1.992, 1.986, 7.299], [5.993, 5.991, 7.302], [4.043, 1.954, 8.79], [7.953, 2.006, 8.816], [0.03, 5.973, 8.834], [3.966, 5.994, 8.837], [4.0, 3.941, 10.075], [7.954, -0.0, 10.097], [4.055, -0.004, 10.168], [7.935, 3.971, 10.179], [1.972, 0.242, 11.339], [5.907, 4.203, 11.408], [1.642, 6.005, 11.521], [2.052, 3.751, 11.514], [6.076, 7.778, 11.591], [5.597, 5.92, 12.952], [1.595, 1.921, 12.977], [3.968, 2.788, 13.178], [7.066, 1.163, 13.194], [7.912, 6.79, 13.223], [3.128, 5.127, 13.265], [0.667, 4.348, 13.281], [4.672, 0.362, 13.279], [2.324, 7.508, 13.396], [6.325, 3.475, 13.398], [7.957, 2.699, 15.005], [3.959, 6.706, 15.01], [0.696, 0.38, 15.014], [3.121, 1.165, 15.018], [2.326, 3.504, 15.018], [6.316, 7.519, 15.024], [4.715, 4.368, 15.028], [7.122, 5.161, 15.028], [1.492, 5.931, 15.06], [5.493, 1.922, 15.066], [2.32, 7.543, 16.792], [7.919, 6.751, 16.823], [5.527, 5.934, 16.822], [3.111, 5.133, 16.813], [1.525, 1.931, 16.823], [7.113, 1.133, 16.818], [4.715, 0.322, 16.82], [0.719, 4.323, 16.814], [6.325, 3.536, 16.798], [3.918, 2.744, 16.83], [0.72, 0.333, 18.602], [6.319, 7.538, 18.611], [3.913, 6.733, 18.596], [1.517, 5.939, 18.598], [7.918, 2.732, 18.598], [5.519, 1.936, 18.603], [3.122, 1.13, 18.602], [7.127, 5.134, 18.598], [4.723, 4.336, 18.6], [2.318, 3.537, 18.611], [7.124, 1.132, 20.39], [4.718, 0.329, 20.389], [2.32, 7.538, 20.39], [7.921, 6.737, 20.39], [6.323, 3.537, 20.389], [3.919, 2.736, 20.39], [1.519, 1.932, 20.384], [5.521, 5.934, 20.383], [3.122, 5.134, 20.39], [0.716, 4.332, 20.389], [5.521, 1.932, 22.16], [3.121, 1.132, 22.178], [0.721, 0.332, 22.181], [6.32, 7.535, 22.179], [4.723, 4.334, 22.181], [2.318, 3.534, 22.18], [7.923, 2.733, 22.177], [3.921, 6.734, 22.178], [1.519, 5.934, 22.16], [7.122, 5.134, 22.177]]}, "structure_relaxed_in_r2scan": {"lattice_angstrom": [[8.004, 0.0, 0.0], [0.0, 8.004, 0.0], [3.496, 1.941, 38.229]], "species": ["Cu", "Cu", "Cu", "Cu", "Cu", "Cu", "Cu", "Cu", "Cu", "Cu", "Cu", "Cu", "Cu", "Cu", "Cu", "Cu", "Cu", "Cu", "Cu", "Cu", "P", "P", "In", "In", "In", "In", "P", "P", "P", "P", "Ga", "Ga", "Ga", "Ga", "P", "P", "P", "P", "In", "In", "In", "In", "P", "P", "P", "P", "Ga", "Ga", "Ga", "Ga", "P", "P", "P", "P", "In", "In", "In", "In", "P", "P", "P", "P", "Ga", "Ga", "Ga", "Ga", "P", "P", "P", "P", "In", "In", "In", "In", "P", "P", "P", "P", "Ga", "Ga", "Ga", "Ga", "P", "P", "Cu", "P", "P", "Cu", "Cu", "Cu", "Cu", "Cu", "Cu", "Cu", "Cu", "Cu", "Cu", "Cu", "Cu", "Cu", "Cu", "Cu", "Cu", "Cu", "Cu", "Cu", "Cu", "Cu", "Cu", "Cu", "Cu", "Cu", "Cu", "Cu", "Cu", "Cu", "Cu", "Cu", "Cu", "Cu", "Cu", "Cu", "Cu", "Cu", "Cu", "Cu", "Cu", "Cu", "Cu", "Cu", "Cu", "Cu", "Cu", "Cu", "Cu", "Cu", "Cu", "Cu", "Cu", "Cu", "Cu", "Cu", "Cu", "Cu", "Cu", "Cu", "Cu"], "cartesian_positions_angstrom": [[6.027, 0.004, -14.178], [2.025, 4.006, -14.179], [0.456, 0.817, -14.147], [4.456, 4.817, -14.146], [3.598, 7.196, -14.144], [7.602, 3.195, -14.142], [6.841, 5.58, -14.128], [1.21, 6.432, -14.134], [2.839, 1.578, -14.131], [5.211, 2.43, -14.132], [5.21, 6.381, -12.381], [1.21, 2.379, -12.381], [6.84, 1.637, -12.388], [2.838, 5.639, -12.387], [0.383, 4.81, -12.35], [7.673, 7.208, -12.357], [4.383, 0.806, -12.351], [3.67, 3.204, -12.355], [2.015, 0.003, -12.173], [6.016, 4.006, -12.172], [6.034, 8.004, -11.004], [2.031, 4.002, -11.002], [5.992, 2.456, -9.888], [1.99, 6.459, -9.888], [6.023, 5.553, -9.88], [2.023, 1.549, -9.882], [8.01, 6.006, -8.336], [4.009, 2.003, -8.336], [4.005, 6.008, -8.346], [8.008, 2.007, -8.347], [-0.052, 0.01, -7.032], [0.061, 4.0, -7.03], [4.063, 8.001, -7.03], [3.95, 4.011, -7.032], [6.007, 0.0, -5.683], [6.007, 4.003, -5.746], [2.004, 8.005, -5.745], [2.005, 4.002, -5.683], [6.003, 6.003, -4.164], [6.003, 2.001, -4.164], [2.001, 6.003, -4.164], [2.001, 2.001, -4.164], [8.004, 6.003, -2.616], [0.0, 2.001, -2.616], [4.002, 6.003, -2.616], [4.002, 2.001, -2.616], [0.0, 0.0, -1.308], [0.0, 4.002, -1.308], [4.002, 8.004, -1.308], [4.002, 4.002, -1.308], [6.003, 0.0, 0.0], [6.003, 4.002, 0.0], [2.001, 8.004, 0.0], [2.001, 4.002, 0.0], [6.003, 6.003, 1.549], [6.003, 2.001, 1.549], [2.001, 6.003, 1.549], [2.001, 2.001, 1.549], [8.004, 6.003, 3.098], [0.0, 2.001, 3.098], [4.002, 6.003, 3.098], [4.002, 2.001, 3.098], [0.0, 0.0, 4.406], [0.0, 4.002, 4.406], [4.002, 8.004, 4.406], [4.002, 4.002, 4.406], [6.005, -0.026, 5.71], [6.002, 4.021, 5.696], [1.998, 8.009, 5.708], [2.005, 3.986, 5.726], [5.998, 2.008, 7.196], [2.009, 6.009, 7.241], [1.995, 1.982, 7.286], [5.997, 5.988, 7.284], [4.042, 1.95, 8.78], [7.953, 2.013, 8.787], [0.025, 5.981, 8.814], [3.986, 5.993, 8.824], [3.992, 3.942, 10.064], [7.957, 0.015, 10.074], [4.076, -0.014, 10.161], [7.925, 3.972, 10.152], [1.984, 0.224, 11.319], [5.902, 4.166, 11.399], [1.659, 5.991, 11.518], [2.034, 3.741, 11.492], [6.11, 7.781, 11.593], [5.579, 5.913, 12.914], [1.589, 1.92, 12.959], [3.98, 2.773, 13.162], [7.066, 1.192, 13.163], [7.908, 6.783, 13.2], [3.138, 5.126, 13.247], [0.673, 4.345, 13.26], [4.674, 0.361, 13.244], [2.321, 7.509, 13.38], [6.323, 3.485, 13.392], [7.959, 2.706, 14.987], [3.961, 6.712, 14.992], [0.687, 0.386, 14.988], [3.128, 1.159, 15.003], [2.33, 3.499, 14.989], [6.318, 7.518, 14.987], [4.706, 4.37, 15.016], [7.125, 5.16, 15.018], [1.487, 5.929, 15.051], [5.491, 1.92, 15.06], [2.315, 7.545, 16.793], [7.913, 6.757, 16.824], [5.528, 5.939, 16.825], [3.114, 5.137, 16.814], [1.526, 1.932, 16.823], [7.116, 1.136, 16.819], [4.722, 0.318, 16.825], [0.726, 4.317, 16.82], [6.324, 3.54, 16.8], [3.911, 2.745, 16.836], [0.728, 0.332, 18.626], [6.318, 7.547, 18.648], [3.912, 6.734, 18.617], [1.515, 5.94, 18.622], [7.917, 2.733, 18.62], [5.519, 1.936, 18.631], [3.121, 1.135, 18.628], [7.126, 5.14, 18.623], [4.731, 4.333, 18.628], [2.315, 3.544, 18.646], [7.123, 1.136, 20.445], [4.712, 0.336, 20.444], [2.327, 7.539, 20.441], [7.925, 6.745, 20.446], [6.33, 3.539, 20.44], [3.921, 2.743, 20.448], [1.517, 1.938, 20.434], [5.519, 5.94, 20.429], [3.12, 5.137, 20.442], [0.711, 4.34, 20.445], [5.525, 1.941, 22.249], [3.118, 1.147, 22.268], [0.725, 0.336, 22.261], [6.315, 7.544, 22.259], [4.727, 4.34, 22.26], [2.313, 3.543, 22.261], [7.922, 2.738, 22.271], [3.92, 6.738, 22.27], [1.523, 5.943, 22.251], [7.12, 5.15, 22.265]]}}, {"contact_face": "(100)", "contact_strains_percent": [-1.9, -1.9], "area_angstrom2": 80.1, "formula": "Cu104Ga20In25P47", "electron_barrier_eV": 0.9, "hole_barrier_eV": 0.84, "interface_energy_J_per_m2": 1.02, "rough_electron_barriers_at_the_semiconductors_upper_and_lower_faces_from_the_field_in_its_middle_eV": [1.08, 0.71], "k_mesh": [4, 4, 1], "largest_force_eV_per_angstrom": 0.025, "relaxation_settled": true, "thickest_mixed_layer_angstrom": 0.0, "contact_atoms": 104, "contact_atoms_over_3.6_angstrom_from_the_semiconductors": 73, "structure_from_the_learned_potential": {"lattice_angstrom": [[4.002, 8.004, 0.0], [-8.004, 4.002, 0.0], [-1.943, 5.678, 41.362]], "species": ["Cu", "Cu", "Cu", "Cu", "Cu", "Cu", "Cu", "Cu", "Cu", "Cu", "Cu", "Cu", "Cu", "Cu", "Cu", "Cu", "Cu", "Cu", "Cu", "Cu", "Cu", "Cu", "Cu", "Cu", "Cu", "Cu", "P", "P", "P", "P", "P", "In", "In", "In", "In", "In", "P", "P", "P", "P", "P", "Ga", "Ga", "Ga", "Ga", "Ga", "P", "P", "P", "P", "P", "In", "In", "In", "In", "In", "P", "P", "P", "P", "P", "Ga", "Ga", "Ga", "Ga", "Ga", "P", "P", "P", "P", "P", "In", "In", "In", "In", "In", "P", "P", "P", "P", "P", "Ga", "Ga", "Ga", "Ga", "Ga", "P", "P", "P", "P", "P", "In", "In", "In", "In", "In", "P", "P", "P", "P", "P", "Ga", "Ga", "Ga", "Ga", "Ga", "P", "P", "P", "P", "P", "In", "In", "In", "In", "In", "P", "P", "Cu", "Cu", "Cu", "Cu", "Cu", "Cu", "Cu", "Cu", "Cu", "Cu", "Cu", "Cu", "Cu", "Cu", "Cu", "Cu", "Cu", "Cu", "Cu", "Cu", "Cu", "Cu", "Cu", "Cu", "Cu", "Cu", "Cu", "Cu", "Cu", "Cu", "Cu", "Cu", "Cu", "Cu", "Cu", "Cu", "Cu", "Cu", "Cu", "Cu", "Cu", "Cu", "Cu", "Cu", "Cu", "Cu", "Cu", "Cu", "Cu", "Cu", "Cu", "Cu", "Cu", "Cu", "Cu", "Cu", "Cu", "Cu", "Cu", "Cu", "Cu", "Cu", "Cu", "Cu", "Cu", "Cu", "Cu", "Cu", "Cu", "Cu", "Cu", "Cu", "Cu", "Cu", "Cu", "Cu", "Cu", "Cu"], "cartesian_positions_angstrom": [[-7.695, 4.303, -15.036], [0.896, 9.195, -15.019], [-4.324, 3.348, -15.011], [-1.247, 7.936, -15.0], [-2.478, 10.12, -15.004], [2.122, 7.034, -14.99], [-2.122, 4.602, -14.964], [-5.517, 5.519, -14.973], [1.213, 3.656, -14.96], [-0.904, 2.438, -14.972], [-4.594, 8.904, -14.961], [-3.397, 6.717, -14.942], [-0.006, 5.81, -14.911], [-1.442, 0.749, -13.27], [-5.992, 3.804, -13.256], [-2.647, 2.838, -13.254], [-0.78, 9.677, -13.186], [1.743, 5.405, -13.171], [-4.157, 10.656, -13.155], [-2.946, 8.457, -13.148], [-5.02, 7.191, -13.128], [0.812, 1.936, -13.099], [-3.869, 4.984, -13.087], [0.414, 7.524, -13.068], [-1.744, 6.248, -13.047], [-0.428, 4.098, -12.93], [-1.337, 8.072, -11.554], [1.492, 3.834, -11.541], [-2.3, 4.222, -11.527], [2.92, 7.947, -11.229], [-6.852, 3.97, -11.214], [-1.941, 2.128, -9.979], [2.024, 5.864, -9.943], [-1.948, 6.147, -9.896], [-2.008, 9.943, -9.866], [-6.08, 6.002, -9.8], [-3.955, 2.02, -8.395], [-3.992, 6.041, -8.374], [0.042, 6.016, -8.345], [-4.015, 9.906, -8.308], [-0.056, 2.051, -8.249], [-3.987, 4.009, -7.063], [-4.006, 7.982, -6.974], [-0.017, -0.022, -7.04], [-0.005, 4.037, -6.983], [0.028, 8.027, -7.051], [-5.996, 3.999, -5.752], [1.998, 4.0, -5.692], [2.003, 7.999, -5.719], [-2.018, 4.017, -5.714], [-1.972, 7.998, -5.725], [-2.001, 10.005, -4.164], [-6.003, 6.003, -4.164], [2.001, 6.003, -4.164], [-2.001, 2.001, -4.164], [-2.001, 6.003, -4.164], [0.0, 10.005, -2.616], [-4.002, 6.003, -2.616], [-4.002, 10.005, -2.616], [0.0, 2.001, -2.616], [0.0, 6.003, -2.616], [-4.002, 4.002, -1.308], [-4.002, 8.004, -1.308], [0.0, 0.0, -1.308], [0.0, 4.002, -1.308], [0.0, 8.004, -1.308], [-6.003, 4.002, 0.0], [2.001, 4.002, 0.0], [2.001, 8.004, 0.0], [-2.001, 4.002, 0.0], [-2.001, 8.004, 0.0], [-2.001, 10.005, 1.549], [-6.003, 6.003, 1.549], [2.001, 6.003, 1.549], [-2.001, 2.001, 1.549], [-2.001, 6.003, 1.549], [0.0, 10.005, 3.098], [-4.002, 6.003, 3.098], [-4.002, 10.005, 3.098], [0.0, 2.001, 3.098], [0.0, 6.003, 3.098], [-4.002, 4.002, 4.406], [-4.002, 8.004, 4.406], [0.0, 0.0, 4.406], [0.0, 4.002, 4.406], [0.0, 8.004, 4.406], [-6.002, 3.995, 5.708], [2.002, 4.0, 5.71], [2.0, 8.008, 5.707], [-2.001, 3.999, 5.708], [-2.002, 7.988, 5.71], [-2.016, 9.993, 7.257], [1.998, 6.009, 7.259], [-5.995, 5.998, 7.262], [-2.014, 2.003, 7.268], [-1.994, 5.991, 7.277], [-0.003, 2.048, 8.793], [-4.012, 10.008, 8.804], [-3.996, 5.936, 8.817], [-0.022, 9.955, 8.818], [0.012, 6.034, 8.834], [-3.992, 7.966, 10.067], [-0.014, 0.048, 10.074], [0.02, 4.048, 10.135], [-4.025, 3.913, 10.147], [-0.003, 8.002, 10.2], [-5.941, 7.966, 11.408], [-1.991, 3.953, 11.414], [-6.074, 3.981, 11.418], [-2.057, 7.981, 11.46], [2.046, 8.035, 11.463], [2.428, 5.994, 12.934], [-2.395, 5.947, 12.957], [-2.452, 9.974, 13.019], [-5.988, 5.968, 13.031], [-1.642, 2.016, 13.071], [-4.13, 2.902, 14.005], [0.048, 5.559, 14.034], [-3.748, 4.819, 15.18], [-4.071, 10.254, 15.214], [0.774, 1.656, 15.308], [-0.424, 3.769, 15.36], [-5.074, 6.84, 15.37], [-5.939, 3.534, 15.384], [-2.955, 8.082, 15.388], [2.721, 8.409, 15.394], [-0.794, 9.276, 15.44], [1.789, 5.021, 15.44], [0.558, 7.247, 15.465], [-1.644, 6.037, 15.48], [-2.527, 2.486, 15.513], [-7.62, 3.952, 17.172], [-4.575, 8.561, 17.203], [-3.362, 6.394, 17.209], [-5.498, 5.185, 17.205], [-2.46, 9.803, 17.211], [2.269, 6.733, 17.217], [1.285, 3.323, 17.224], [-2.11, 4.266, 17.222], [-4.265, 3.043, 17.224], [-0.844, 2.112, 17.242], [-1.208, 7.672, 17.268], [0.063, 5.495, 17.26], [0.981, 8.851, 17.273], [-2.565, 2.57, 19.051], [-3.807, 4.721, 19.051], [-5.956, 3.49, 19.043], [0.828, 1.637, 19.059], [-0.403, 3.802, 19.063], [-1.65, 5.953, 19.056], [-2.893, 8.107, 19.068], [-5.028, 6.872, 19.058], [1.756, 5.032, 19.051], [0.52, 7.178, 19.065], [-0.73, 9.351, 19.058], [-4.1, 10.264, 19.06], [2.689, 8.414, 19.065], [-2.106, 4.259, 20.886], [-3.337, 6.411, 20.89], [-5.488, 5.179, 20.893], [1.286, 3.336, 20.89], [0.054, 5.491, 20.894], [-1.18, 7.648, 20.883], [-2.41, 9.802, 20.89], [-4.569, 8.569, 20.894], [2.21, 6.722, 20.892], [0.977, 8.879, 20.881], [-4.259, 3.03, 20.891], [-7.638, 3.949, 20.891], [-0.872, 2.107, 20.884], [-1.641, 5.958, 22.713], [-2.87, 8.111, 22.721], [-5.027, 6.876, 22.722], [1.748, 5.028, 22.722], [0.52, 7.19, 22.718], [-0.715, 9.34, 22.716], [-5.95, 3.485, 22.727], [-4.098, 10.264, 22.72], [2.669, 8.415, 22.72], [-2.564, 2.562, 22.72], [-3.798, 4.716, 22.722], [0.819, 1.636, 22.711], [-0.414, 3.795, 22.714], [-1.167, 7.658, 24.538], [-2.402, 9.806, 24.565], [-4.557, 8.579, 24.553], [2.219, 6.722, 24.549], [0.979, 8.884, 24.566], [-4.256, 3.016, 24.565], [-5.494, 5.171, 24.545], [-7.642, 3.945, 24.559], [-0.873, 2.092, 24.551], [-2.108, 4.262, 24.538], [-3.338, 6.414, 24.543], [1.274, 3.325, 24.533], [0.056, 5.497, 24.534]]}, "structure_relaxed_in_r2scan": {"lattice_angstrom": [[4.002, 8.004, 0.0], [-8.004, 4.002, 0.0], [-1.946, 5.692, 41.347]], "species": ["Cu", "Cu", "Cu", "Cu", "Cu", "Cu", "Cu", "Cu", "Cu", "Cu", "Cu", "Cu", "Cu", "Cu", "Cu", "Cu", "Cu", "Cu", "Cu", "Cu", "Cu", "Cu", "Cu", "Cu", "Cu", "Cu", "P", "P", "P", "P", "P", "In", "In", "In", "In", "In", "P", "P", "P", "P", "P", "Ga", "Ga", "Ga", "Ga", "Ga", "P", "P", "P", "P", "P", "In", "In", "In", "In", "In", "P", "P", "P", "P", "P", "Ga", "Ga", "Ga", "Ga", "Ga", "P", "P", "P", "P", "P", "In", "In", "In", "In", "In", "P", "P", "P", "P", "P", "Ga", "Ga", "Ga", "Ga", "Ga", "P", "P", "P", "P", "P", "In", "In", "In", "In", "In", "P", "P", "P", "P", "P", "Ga", "Ga", "Ga", "Ga", "Ga", "P", "P", "P", "P", "P", "In", "In", "In", "In", "In", "P", "P", "Cu", "Cu", "Cu", "Cu", "Cu", "Cu", "Cu", "Cu", "Cu", "Cu", "Cu", "Cu", "Cu", "Cu", "Cu", "Cu", "Cu", "Cu", "Cu", "Cu", "Cu", "Cu", "Cu", "Cu", "Cu", "Cu", "Cu", "Cu", "Cu", "Cu", "Cu", "Cu", "Cu", "Cu", "Cu", "Cu", "Cu", "Cu", "Cu", "Cu", "Cu", "Cu", "Cu", "Cu", "Cu", "Cu", "Cu", "Cu", "Cu", "Cu", "Cu", "Cu", "Cu", "Cu", "Cu", "Cu", "Cu", "Cu", "Cu", "Cu", "Cu", "Cu", "Cu", "Cu", "Cu", "Cu", "Cu", "Cu", "Cu", "Cu", "Cu", "Cu", "Cu", "Cu", "Cu", "Cu", "Cu", "Cu"], "cartesian_positions_angstrom": [[-7.694, 4.298, -15.036], [0.894, 9.185, -15.021], [-4.321, 3.338, -15.013], [-1.246, 7.932, -14.993], [-2.476, 10.113, -15.007], [2.124, 7.026, -15.001], [-2.124, 4.588, -14.959], [-5.519, 5.513, -14.976], [1.216, 3.644, -14.958], [-0.904, 2.434, -14.968], [-4.598, 8.894, -14.973], [-3.391, 6.705, -14.953], [-0.01, 5.801, -14.92], [-1.433, 0.73, -13.273], [-6.003, 3.798, -13.258], [-2.644, 2.821, -13.236], [-0.769, 9.683, -13.178], [1.737, 5.398, -13.184], [-4.155, 10.621, -13.152], [-2.941, 8.452, -13.158], [-5.0, 7.181, -13.127], [0.804, 1.937, -13.092], [-3.882, 4.973, -13.094], [0.418, 7.516, -13.074], [-1.746, 6.24, -13.046], [-0.429, 4.098, -12.93], [-1.332, 8.079, -11.572], [1.522, 3.839, -11.557], [-2.311, 4.24, -11.542], [2.921, 7.969, -11.214], [-6.858, 3.981, -11.211], [-1.953, 2.149, -9.976], [2.029, 5.866, -9.952], [-1.947, 6.156, -9.898], [-2.01, 9.935, -9.878], [-6.082, 6.017, -9.798], [-3.963, 2.023, -8.391], [-3.991, 6.036, -8.374], [0.047, 6.023, -8.35], [-4.014, 9.904, -8.314], [-0.062, 2.064, -8.255], [-3.989, 4.01, -7.062], [-4.005, 7.972, -6.977], [-0.018, -0.021, -7.051], [-0.004, 4.049, -6.984], [0.025, 8.03, -7.051], [-6.001, 4.002, -5.751], [1.998, 4.002, -5.694], [2.003, 8.001, -5.721], [-2.017, 4.018, -5.713], [-1.976, 7.999, -5.723], [-2.001, 10.005, -4.164], [-6.003, 6.003, -4.164], [2.001, 6.003, -4.164], [-2.001, 2.001, -4.164], [-2.001, 6.003, -4.164], [0.0, 10.005, -2.616], [-4.002, 6.003, -2.616], [-4.002, 10.005, -2.616], [0.0, 2.001, -2.616], [0.0, 6.003, -2.616], [-4.002, 4.002, -1.308], [-4.002, 8.004, -1.308], [0.0, 0.0, -1.308], [0.0, 4.002, -1.308], [0.0, 8.004, -1.308], [-6.003, 4.002, 0.0], [2.001, 4.002, 0.0], [2.001, 8.004, 0.0], [-2.001, 4.002, 0.0], [-2.001, 8.004, 0.0], [-2.001, 10.005, 1.549], [-6.003, 6.003, 1.549], [2.001, 6.003, 1.549], [-2.001, 2.001, 1.549], [-2.001, 6.003, 1.549], [0.0, 10.005, 3.098], [-4.002, 6.003, 3.098], [-4.002, 10.005, 3.098], [0.0, 2.001, 3.098], [0.0, 6.003, 3.098], [-4.002, 4.002, 4.406], [-4.002, 8.004, 4.406], [0.0, 0.0, 4.406], [0.0, 4.002, 4.406], [0.0, 8.004, 4.406], [-6.002, 3.996, 5.712], [2.002, 4.002, 5.714], [2.001, 8.011, 5.709], [-2.001, 4.003, 5.712], [-2.003, 7.991, 5.714], [-2.013, 9.993, 7.266], [2.001, 6.012, 7.264], [-5.994, 5.998, 7.269], [-2.008, 2.005, 7.272], [-1.992, 5.993, 7.284], [0.001, 2.052, 8.804], [-4.011, 10.011, 8.813], [-3.994, 5.94, 8.825], [-0.014, 9.954, 8.822], [0.017, 6.043, 8.841], [-3.998, 7.968, 10.08], [-0.015, 0.048, 10.087], [0.02, 4.058, 10.142], [-4.013, 3.91, 10.152], [0.004, 8.007, 10.213], [-5.946, 7.975, 11.429], [-1.985, 3.965, 11.425], [-6.064, 3.97, 11.423], [-2.059, 7.992, 11.471], [2.051, 8.06, 11.493], [2.419, 6.012, 12.96], [-2.446, 5.959, 12.973], [-2.447, 9.972, 13.049], [-5.983, 5.954, 13.046], [-1.535, 2.047, 13.103], [-4.102, 2.9, 13.998], [0.018, 5.552, 14.037], [-3.759, 4.807, 15.203], [-4.085, 10.246, 15.238], [0.776, 1.652, 15.32], [-0.436, 3.757, 15.35], [-5.06, 6.847, 15.378], [-5.952, 3.532, 15.352], [-2.962, 8.081, 15.379], [2.732, 8.398, 15.392], [-0.805, 9.278, 15.422], [1.777, 5.004, 15.42], [0.56, 7.248, 15.444], [-1.652, 6.039, 15.481], [-2.53, 2.474, 15.505], [-7.617, 3.941, 17.184], [-4.586, 8.555, 17.21], [-3.362, 6.39, 17.222], [-5.504, 5.181, 17.206], [-2.455, 9.795, 17.213], [2.257, 6.728, 17.212], [1.282, 3.328, 17.226], [-2.112, 4.26, 17.224], [-4.268, 3.046, 17.216], [-0.848, 2.111, 17.247], [-1.207, 7.669, 17.264], [0.058, 5.492, 17.254], [0.979, 8.851, 17.268], [-2.569, 2.565, 19.054], [-3.811, 4.723, 19.051], [-5.956, 3.483, 19.05], [0.825, 1.634, 19.05], [-0.406, 3.801, 19.063], [-1.646, 5.952, 19.054], [-2.894, 8.106, 19.072], [-5.031, 6.872, 19.063], [1.747, 5.036, 19.051], [0.521, 7.179, 19.063], [-0.729, 9.349, 19.052], [-4.104, 10.259, 19.052], [2.686, 8.41, 19.065], [-2.109, 4.261, 20.875], [-3.336, 6.409, 20.89], [-5.491, 5.18, 20.89], [1.281, 3.336, 20.878], [0.049, 5.49, 20.904], [-1.177, 7.645, 20.871], [-2.407, 9.8, 20.885], [-4.571, 8.572, 20.886], [2.202, 6.719, 20.887], [0.976, 8.881, 20.876], [-4.257, 3.032, 20.889], [-7.641, 3.947, 20.875], [-0.874, 2.107, 20.877], [-1.642, 5.96, 22.707], [-2.872, 8.113, 22.718], [-5.031, 6.879, 22.716], [1.747, 5.027, 22.713], [0.518, 7.193, 22.717], [-0.716, 9.341, 22.697], [-5.951, 3.487, 22.722], [-4.099, 10.27, 22.704], [2.668, 8.415, 22.71], [-2.564, 2.565, 22.715], [-3.799, 4.715, 22.714], [0.817, 1.635, 22.694], [-0.418, 3.794, 22.712], [-1.17, 7.664, 24.524], [-2.407, 9.811, 24.551], [-4.556, 8.586, 24.539], [2.221, 6.722, 24.534], [0.977, 8.887, 24.546], [-4.26, 3.013, 24.55], [-5.497, 5.174, 24.527], [-7.644, 3.948, 24.546], [-0.874, 2.091, 24.539], [-2.107, 4.267, 24.524], [-3.345, 6.418, 24.528], [1.269, 3.326, 24.517], [0.057, 5.502, 24.528]]}}, {"contact_face": "(100)", "contact_strains_percent": [-1.9, -1.9], "area_angstrom2": 80.1, "formula": "Cu105Ga20In20P43", "electron_barrier_eV": 0.85, "hole_barrier_eV": 0.88, "interface_energy_J_per_m2": 1.1, "k_mesh": [4, 4, 1], "largest_force_eV_per_angstrom": 0.03, "relaxation_settled": true, "thickest_mixed_layer_angstrom": 2.1, "contact_atoms": 105, "contact_atoms_over_3.6_angstrom_from_the_semiconductors": 68, "structure_from_the_learned_potential": {"lattice_angstrom": [[4.002, 8.004, 0.0], [-8.004, 4.002, 0.0], [2.207, -2.669, 38.406]], "species": ["Cu", "Cu", "Cu", "Cu", "Cu", "Cu", "Cu", "Cu", "Cu", "Cu", "Cu", "Cu", "Cu", "P", "Cu", "Cu", "P", "Cu", "Cu", "Cu", "Cu", "Cu", "Cu", "Cu", "Cu", "Cu", "P", "Cu", "In", "In", "In", "In", "In", "P", "P", "P", "P", "P", "Ga", "Ga", "Ga", "Ga", "Ga", "P", "P", "P", "P", "P", "In", "In", "In", "In", "In", "P", "P", "P", "P", "P", "Ga", "Ga", "Ga", "Ga", "Ga", "P", "P", "P", "P", "P", "In", "In", "In", "In", "In", "P", "P", "P", "P", "P", "Ga", "Ga", "Ga", "Ga", "Ga", "P", "P", "P", "P", "P", "In", "In", "In", "In", "In", "P", "P", "P", "P", "P", "Ga", "Ga", "Ga", "Ga", "Ga", "P", "P", "P", "Cu", "Cu", "P", "P", "Cu", "Cu", "Cu", "Cu", "Cu", "Cu", "Cu", "Cu", "Cu", "Cu", "Cu", "Cu", "Cu", "Cu", "Cu", "Cu", "Cu", "Cu", "Cu", "Cu", "Cu", "Cu", "Cu", "Cu", "Cu", "Cu", "Cu", "Cu", "Cu", "Cu", "Cu", "Cu", "Cu", "Cu", "Cu", "Cu", "Cu", "Cu", "Cu", "Cu", "Cu", "Cu", "Cu", "Cu", "Cu", "Cu", "Cu", "Cu", "Cu", "Cu", "Cu", "Cu", "Cu", "Cu", "Cu", "Cu", "Cu", "Cu", "Cu", "Cu", "Cu", "Cu", "Cu", "Cu", "Cu", "Cu", "Cu", "Cu", "Cu", "Cu", "Cu", "Cu", "Cu", "Cu", "Cu", "Cu", "Cu", "Cu"], "cartesian_positions_angstrom": [[1.743, 7.133, -14.15], [-0.776, 6.844, -14.114], [2.09, 4.674, -14.104], [-1.052, 9.339, -14.113], [-2.551, 1.591, -14.096], [-2.871, 4.06, -14.075], [-5.36, 3.778, -14.083], [-0.122, 1.929, -14.085], [-3.845, 11.49, -14.08], [-0.371, 4.386, -14.068], [-5.67, 6.22, -14.063], [-3.455, 8.982, -14.069], [-3.225, 6.537, -14.057], [0.274, 8.179, -12.54], [-1.801, 5.494, -12.318], [-4.727, 9.993, -12.281], [-2.425, 10.635, -12.268], [0.773, 5.846, -12.266], [-3.969, 2.59, -12.232], [-1.363, 2.9, -12.222], [-4.535, 7.545, -12.209], [-6.923, 4.906, -12.204], [1.05, 3.394, -12.182], [-4.379, 5.104, -12.165], [-2.072, 8.037, -12.09], [2.566, 8.361, -12.057], [-2.785, 4.046, -10.83], [-0.393, 4.548, -10.438], [-5.966, 6.201, -10.031], [2.083, 6.288, -9.976], [-2.009, 9.58, -9.833], [-2.14, 6.614, -9.836], [-1.892, 1.603, -9.821], [0.005, 5.982, -8.44], [0.033, 9.946, -8.358], [-4.008, 10.013, -8.316], [0.105, 2.013, -8.326], [-4.07, 6.086, -8.306], [-3.981, 4.01, -7.087], [-4.071, 8.031, -6.966], [0.068, 0.014, -7.012], [-0.007, 4.009, -7.042], [-0.008, 7.998, -7.005], [-5.954, 3.994, -5.716], [1.956, 4.018, -5.685], [2.023, 7.997, -5.731], [-2.004, 4.005, -5.742], [-2.018, 7.996, -5.715], [-2.001, 10.005, -4.164], [-6.003, 6.003, -4.164], [2.001, 6.003, -4.164], [-2.001, 2.001, -4.164], [-2.001, 6.003, -4.164], [0.0, 10.005, -2.616], [-4.002, 6.003, -2.616], [-4.002, 10.005, -2.616], [0.0, 2.001, -2.616], [0.0, 6.003, -2.616], [-4.002, 4.002, -1.308], [-4.002, 8.004, -1.308], [0.0, 0.0, -1.308], [0.0, 4.002, -1.308], [0.0, 8.004, -1.308], [-6.003, 4.002, 0.0], [2.001, 4.002, 0.0], [2.001, 8.004, 0.0], [-2.001, 4.002, 0.0], [-2.001, 8.004, 0.0], [-2.001, 10.005, 1.549], [-6.003, 6.003, 1.549], [2.001, 6.003, 1.549], [-2.001, 2.001, 1.549], [-2.001, 6.003, 1.549], [0.0, 10.005, 3.098], [-4.002, 6.003, 3.098], [-4.002, 10.005, 3.098], [0.0, 2.001, 3.098], [0.0, 6.003, 3.098], [-4.002, 4.002, 4.406], [-4.002, 8.004, 4.406], [0.0, 0.0, 4.406], [0.0, 4.002, 4.406], [0.0, 8.004, 4.406], [-6.014, 3.981, 5.72], [2.002, 3.999, 5.705], [1.999, 7.985, 5.712], [-1.998, 4.002, 5.693], [-1.991, 8.021, 5.724], [-2.065, 2.001, 7.227], [-6.046, 5.997, 7.242], [-1.928, 6.002, 7.241], [2.031, 5.985, 7.274], [-2.005, 10.007, 7.322], [-3.982, 5.949, 8.693], [-0.081, 2.026, 8.767], [0.053, 5.991, 8.845], [-3.991, 2.022, 8.877], [-4.011, 9.975, 8.914], [-3.997, 7.831, 10.099], [-0.042, 0.09, 10.125], [-3.999, 4.065, 10.141], [0.037, 8.006, 10.151], [-0.059, 3.977, 10.155], [-6.017, 7.537, 11.37], [-6.031, 4.161, 11.383], [-1.992, 7.797, 11.415], [-2.761, 9.973, 11.545], [2.444, 5.747, 11.556], [-2.033, 4.349, 11.537], [2.029, 8.03, 11.598], [-1.43, 6.22, 13.007], [-6.265, 5.792, 13.017], [-4.051, 8.488, 13.266], [-0.749, 1.374, 13.269], [-3.371, 3.546, 13.286], [0.842, 9.115, 13.325], [-3.816, 5.994, 13.328], [-4.359, 10.955, 13.35], [1.09, 6.67, 13.37], [-0.912, 3.804, 13.389], [-1.586, 8.778, 13.402], [-5.849, 3.274, 13.422], [1.493, 4.241, 13.427], [0.419, 2.756, 15.12], [-7.299, 4.364, 15.124], [0.066, 5.279, 15.131], [-0.489, 10.179, 15.142], [-5.133, 7.084, 15.138], [-2.696, 7.382, 15.142], [-4.825, 4.655, 15.147], [-0.245, 7.7, 15.156], [-2.372, 4.955, 15.153], [-2.993, 9.877, 15.163], [-2.047, 2.474, 15.18], [2.565, 5.573, 15.19], [2.242, 8.028, 15.196], [-4.364, 10.958, 16.996], [-0.67, 1.41, 17.0], [-1.607, 8.792, 16.976], [-5.906, 3.259, 16.967], [-6.214, 5.715, 16.98], [1.475, 4.167, 16.968], [1.163, 6.636, 16.994], [0.86, 9.099, 16.998], [-3.442, 3.564, 16.988], [-3.757, 6.021, 17.001], [-4.065, 8.48, 16.992], [-0.979, 3.872, 16.975], [-1.302, 6.33, 16.99], [-7.289, 4.331, 18.819], [0.403, 2.793, 18.814], [-0.524, 10.183, 18.808], [-4.832, 4.636, 18.819], [-5.145, 7.099, 18.822], [2.555, 5.558, 18.816], [2.251, 8.024, 18.826], [-2.06, 2.486, 18.818], [-2.368, 4.942, 18.823], [-2.681, 7.41, 18.821], [-2.984, 9.875, 18.814], [0.093, 5.248, 18.814], [-0.218, 7.716, 18.816], [-6.221, 5.71, 20.654], [1.472, 4.17, 20.652], [-3.444, 3.558, 20.653], [-3.755, 6.02, 20.648], [-4.063, 8.484, 20.649], [-4.366, 10.953, 20.651], [-0.673, 1.41, 20.652], [-0.986, 3.859, 20.654], [-1.295, 6.33, 20.638], [-1.597, 8.797, 20.637], [-5.906, 3.255, 20.649], [1.17, 6.642, 20.64], [0.865, 9.108, 20.644], [-5.141, 7.087, 22.469], [2.545, 5.565, 22.453], [-2.364, 4.944, 22.479], [-2.666, 7.405, 22.479], [-2.973, 9.87, 22.465], [-7.291, 4.329, 22.496], [0.397, 2.786, 22.503], [0.078, 5.254, 22.466], [-0.216, 7.721, 22.457], [-0.523, 10.18, 22.483], [-4.823, 4.631, 22.484], [2.252, 8.037, 22.478], [-2.069, 2.48, 22.505]]}, "structure_relaxed_in_r2scan": {"lattice_angstrom": [[4.002, 8.004, 0.0], [-8.004, 4.002, 0.0], [2.218, -2.658, 38.399]], "species": ["Cu", "Cu", "Cu", "Cu", "Cu", "Cu", "Cu", "Cu", "Cu", "Cu", "Cu", "Cu", "Cu", "P", "Cu", "Cu", "P", "Cu", "Cu", "Cu", "Cu", "Cu", "Cu", "Cu", "Cu", "Cu", "P", "Cu", "In", "In", "In", "In", "In", "P", "P", "P", "P", "P", "Ga", "Ga", "Ga", "Ga", "Ga", "P", "P", "P", "P", "P", "In", "In", "In", "In", "In", "P", "P", "P", "P", "P", "Ga", "Ga", "Ga", "Ga", "Ga", "P", "P", "P", "P", "P", "In", "In", "In", "In", "In", "P", "P", "P", "P", "P", "Ga", "Ga", "Ga", "Ga", "Ga", "P", "P", "P", "P", "P", "In", "In", "In", "In", "In", "P", "P", "P", "P", "P", "Ga", "Ga", "Ga", "Ga", "Ga", "P", "P", "P", "Cu", "Cu", "P", "P", "Cu", "Cu", "Cu", "Cu", "Cu", "Cu", "Cu", "Cu", "Cu", "Cu", "Cu", "Cu", "Cu", "Cu", "Cu", "Cu", "Cu", "Cu", "Cu", "Cu", "Cu", "Cu", "Cu", "Cu", "Cu", "Cu", "Cu", "Cu", "Cu", "Cu", "Cu", "Cu", "Cu", "Cu", "Cu", "Cu", "Cu", "Cu", "Cu", "Cu", "Cu", "Cu", "Cu", "Cu", "Cu", "Cu", "Cu", "Cu", "Cu", "Cu", "Cu", "Cu", "Cu", "Cu", "Cu", "Cu", "Cu", "Cu", "Cu", "Cu", "Cu", "Cu", "Cu", "Cu", "Cu", "Cu", "Cu", "Cu", "Cu", "Cu", "Cu", "Cu", "Cu", "Cu", "Cu", "Cu", "Cu", "Cu"], "cartesian_positions_angstrom": [[1.749, 7.123, -14.167], [-0.783, 6.832, -14.109], [2.081, 4.66, -14.129], [-1.052, 9.331, -14.119], [-2.546, 1.586, -14.109], [-2.869, 4.049, -14.074], [-5.356, 3.771, -14.089], [-0.123, 1.924, -14.085], [-3.847, 11.49, -14.091], [-0.384, 4.375, -14.073], [-5.669, 6.208, -14.077], [-3.463, 8.976, -14.08], [-3.23, 6.525, -14.073], [0.287, 8.171, -12.578], [-1.806, 5.473, -12.313], [-4.741, 9.974, -12.29], [-2.454, 10.648, -12.292], [0.765, 5.833, -12.287], [-3.961, 2.585, -12.233], [-1.361, 2.885, -12.204], [-4.542, 7.532, -12.226], [-6.91, 4.919, -12.203], [1.045, 3.394, -12.196], [-4.358, 5.096, -12.17], [-2.088, 8.018, -12.108], [2.583, 8.364, -12.06], [-2.77, 4.036, -10.801], [-0.358, 4.569, -10.436], [-5.961, 6.201, -10.041], [2.068, 6.361, -9.986], [-2.01, 9.615, -9.865], [-2.154, 6.611, -9.844], [-1.888, 1.594, -9.81], [0.004, 5.988, -8.436], [0.02, 9.953, -8.354], [-4.008, 10.008, -8.327], [0.115, 2.007, -8.311], [-4.076, 6.084, -8.292], [-3.988, 4.004, -7.077], [-4.066, 8.038, -6.97], [0.066, 0.004, -7.012], [-0.004, 4.009, -7.043], [-0.018, 7.996, -7.011], [-5.957, 3.995, -5.71], [1.958, 4.021, -5.686], [2.017, 7.997, -5.735], [-2.004, 4.007, -5.743], [-2.022, 7.998, -5.71], [-2.001, 10.005, -4.164], [-6.003, 6.003, -4.164], [2.001, 6.003, -4.164], [-2.001, 2.001, -4.164], [-2.001, 6.003, -4.164], [0.0, 10.005, -2.616], [-4.002, 6.003, -2.616], [-4.002, 10.005, -2.616], [0.0, 2.001, -2.616], [0.0, 6.003, -2.616], [-4.002, 4.002, -1.308], [-4.002, 8.004, -1.308], [0.0, 0.0, -1.308], [0.0, 4.002, -1.308], [0.0, 8.004, -1.308], [-6.003, 4.002, 0.0], [2.001, 4.002, 0.0], [2.001, 8.004, 0.0], [-2.001, 4.002, 0.0], [-2.001, 8.004, 0.0], [-2.001, 10.005, 1.549], [-6.003, 6.003, 1.549], [2.001, 6.003, 1.549], [-2.001, 2.001, 1.549], [-2.001, 6.003, 1.549], [0.0, 10.005, 3.098], [-4.002, 6.003, 3.098], [-4.002, 10.005, 3.098], [0.0, 2.001, 3.098], [0.0, 6.003, 3.098], [-4.002, 4.002, 4.406], [-4.002, 8.004, 4.406], [0.0, 0.0, 4.406], [0.0, 4.002, 4.406], [0.0, 8.004, 4.406], [-6.014, 3.977, 5.72], [2.0, 4.003, 5.706], [1.996, 7.984, 5.717], [-2.0, 4.003, 5.695], [-1.994, 8.023, 5.725], [-2.07, 2.0, 7.232], [-6.047, 5.996, 7.239], [-1.939, 6.002, 7.243], [2.019, 5.983, 7.284], [-2.005, 10.004, 7.326], [-3.993, 5.937, 8.695], [-0.078, 2.043, 8.762], [0.031, 5.999, 8.851], [-3.992, 2.02, 8.884], [-4.013, 9.979, 8.907], [-4.007, 7.824, 10.094], [-0.05, 0.104, 10.117], [-4.014, 4.056, 10.159], [0.032, 8.007, 10.171], [-0.068, 3.987, 10.166], [-6.019, 7.562, 11.376], [-6.054, 4.156, 11.385], [-2.023, 7.792, 11.423], [-2.718, 9.97, 11.569], [2.424, 5.756, 11.577], [-2.053, 4.347, 11.564], [2.044, 8.02, 11.609], [-1.406, 6.221, 13.015], [-6.251, 5.799, 13.026], [-4.028, 8.484, 13.293], [-0.733, 1.382, 13.274], [-3.385, 3.544, 13.302], [0.868, 9.121, 13.327], [-3.797, 5.998, 13.343], [-4.362, 10.948, 13.379], [1.092, 6.669, 13.394], [-0.913, 3.812, 13.397], [-1.564, 8.778, 13.408], [-5.859, 3.281, 13.437], [1.514, 4.235, 13.45], [0.422, 2.76, 15.129], [-7.294, 4.367, 15.132], [0.07, 5.278, 15.147], [-0.478, 10.176, 15.151], [-5.121, 7.084, 15.15], [-2.678, 7.386, 15.15], [-4.817, 4.657, 15.152], [-0.236, 7.706, 15.165], [-2.361, 4.954, 15.163], [-2.986, 9.875, 15.184], [-2.038, 2.475, 15.191], [2.578, 5.572, 15.206], [2.245, 8.029, 15.199], [-4.356, 10.964, 17.001], [-0.664, 1.407, 17.0], [-1.6, 8.795, 16.986], [-5.897, 3.261, 16.966], [-6.207, 5.714, 16.979], [1.48, 4.167, 16.969], [1.173, 6.635, 16.995], [0.868, 9.097, 17.0], [-3.436, 3.567, 16.984], [-3.748, 6.02, 16.999], [-4.057, 8.476, 16.995], [-0.971, 3.872, 16.984], [-1.295, 6.331, 16.995], [-7.282, 4.334, 18.812], [0.41, 2.79, 18.805], [-0.514, 10.186, 18.802], [-4.824, 4.638, 18.806], [-5.142, 7.1, 18.811], [2.561, 5.558, 18.806], [2.256, 8.025, 18.828], [-2.053, 2.486, 18.813], [-2.362, 4.942, 18.822], [-2.676, 7.408, 18.821], [-2.978, 9.875, 18.8], [0.1, 5.25, 18.809], [-0.21, 7.716, 18.809], [-6.213, 5.71, 20.649], [1.477, 4.167, 20.637], [-3.439, 3.557, 20.645], [-3.757, 6.021, 20.639], [-4.059, 8.487, 20.638], [-4.356, 10.953, 20.64], [-0.664, 1.412, 20.64], [-0.978, 3.857, 20.648], [-1.287, 6.331, 20.629], [-1.587, 8.799, 20.62], [-5.898, 3.255, 20.633], [1.177, 6.643, 20.632], [0.87, 9.109, 20.637], [-5.138, 7.094, 22.458], [2.547, 5.565, 22.435], [-2.358, 4.944, 22.454], [-2.655, 7.408, 22.457], [-2.964, 9.872, 22.442], [-7.283, 4.333, 22.478], [0.402, 2.788, 22.487], [0.084, 5.259, 22.454], [-0.204, 7.72, 22.443], [-0.518, 10.179, 22.47], [-4.816, 4.628, 22.468], [2.264, 8.037, 22.466], [-2.062, 2.477, 22.489]]}}, {"contact_face": "(111)", "contact_strains_percent": [0.1, -3.7], "area_angstrom2": 80.1, "formula": "Cu97Ga20In20P45", "electron_barrier_eV": 0.74, "hole_barrier_eV": 0.99, "interface_energy_J_per_m2": 1.05, "k_mesh": [4, 4, 1], "largest_force_eV_per_angstrom": 0.041, "relaxation_settled": true, "thickest_mixed_layer_angstrom": 0.0, "contact_atoms": 97, "contact_atoms_over_3.6_angstrom_from_the_semiconductors": 63, "structure_from_the_learned_potential": {"lattice_angstrom": [[4.002, 8.004, 0.0], [-8.004, 4.002, 0.0], [4.947, 1.28, 37.891]], "species": ["Cu", "Cu", "Cu", "Cu", "Cu", "Cu", "Cu", "Cu", "Cu", "Cu", "Cu", "Cu", "Cu", "Cu", "Cu", "Cu", "Cu", "Cu", "Cu", "Cu", "Cu", "Cu", "Cu", "Cu", "Cu", "Cu", "P", "P", "P", "P", "P", "In", "In", "In", "In", "In", "P", "P", "P", "P", "P", "Ga", "Ga", "Ga", "Ga", "Ga", "P", "P", "P", "P", "P", "In", "In", "In", "In", "In", "P", "P", "P", "P", "P", "Ga", "Ga", "Ga", "Ga", "Ga", "P", "P", "P", "P", "P", "In", "In", "In", "In", "In", "P", "P", "P", "P", "P", "Ga", "Ga", "Ga", "Ga", "Ga", "P", "P", "P", "P", "P", "In", "In", "In", "In", "In", "P", "P", "P", "P", "P", "Ga", "Ga", "Ga", "Ga", "Ga", "P", "P", "P", "P", "P", "Cu", "Cu", "Cu", "Cu", "Cu", "Cu", "Cu", "Cu", "Cu", "Cu", "Cu", "Cu", "Cu", "Cu", "Cu", "Cu", "Cu", "Cu", "Cu", "Cu", "Cu", "Cu", "Cu", "Cu", "Cu", "Cu", "Cu", "Cu", "Cu", "Cu", "Cu", "Cu", "Cu", "Cu", "Cu", "Cu", "Cu", "Cu", "Cu", "Cu", "Cu", "Cu", "Cu", "Cu", "Cu", "Cu", "Cu", "Cu", "Cu", "Cu", "Cu", "Cu", "Cu", "Cu", "Cu", "Cu", "Cu", "Cu", "Cu", "Cu", "Cu", "Cu", "Cu", "Cu", "Cu", "Cu", "Cu", "Cu", "Cu", "Cu", "Cu"], "cartesian_positions_angstrom": [[-4.002, 7.901, -14.898], [-2.188, 6.286, -14.868], [2.2, 5.517, -14.851], [-5.065, 3.108, -14.805], [0.735, 9.506, -14.772], [-6.94, 4.711, -14.778], [-0.247, 4.751, -14.783], [-6.409, 7.141, -14.772], [0.24, 7.068, -14.763], [-4.553, 5.492, -14.754], [-0.747, 2.305, -14.709], [-3.47, 10.329, -14.731], [-1.62, 8.683, -14.736], [-2.634, 3.878, -14.661], [2.609, 7.927, -14.6], [-6.116, 5.871, -12.731], [-3.67, 6.66, -12.754], [-1.857, 10.087, -12.723], [-2.144, 2.069, -12.697], [-4.193, 9.071, -12.708], [-1.16, 5.992, -12.703], [-4.063, 4.044, -12.641], [1.35, 6.005, -12.664], [-3.918, 11.833, -12.621], [-0.015, 8.266, -12.617], [0.036, 3.689, -12.604], [-2.109, 8.005, -11.645], [-5.894, 7.959, -11.625], [2.056, 8.0, -11.606], [-2.024, 4.09, -11.586], [-5.992, 3.988, -11.4], [-1.988, 2.029, -9.921], [1.987, 5.991, -9.903], [-2.003, 6.049, -9.866], [-2.011, 9.939, -9.837], [-5.987, 6.048, -9.83], [-3.977, 1.992, -8.351], [-0.014, 2.02, -8.341], [-4.029, 10.0, -8.332], [0.004, 6.013, -8.334], [-3.987, 6.018, -8.305], [-4.001, 3.994, -7.027], [-4.004, 8.016, -7.002], [0.001, 0.009, -7.033], [-0.009, 4.01, -7.02], [0.019, 8.012, -7.02], [-6.002, 3.999, -5.732], [1.994, 4.001, -5.718], [2.013, 8.003, -5.721], [-2.005, 4.0, -5.722], [-1.989, 8.007, -5.723], [-2.001, 10.005, -4.164], [-6.003, 6.003, -4.164], [2.001, 6.003, -4.164], [-2.001, 2.001, -4.164], [-2.001, 6.003, -4.164], [0.0, 10.005, -2.616], [-4.002, 6.003, -2.616], [-4.002, 10.005, -2.616], [0.0, 2.001, -2.616], [0.0, 6.003, -2.616], [-4.002, 4.002, -1.308], [-4.002, 8.004, -1.308], [0.0, 0.0, -1.308], [0.0, 4.002, -1.308], [0.0, 8.004, -1.308], [-6.003, 4.002, 0.0], [2.001, 4.002, 0.0], [2.001, 8.004, 0.0], [-2.001, 4.002, 0.0], [-2.001, 8.004, 0.0], [-2.001, 10.005, 1.549], [-6.003, 6.003, 1.549], [2.001, 6.003, 1.549], [-2.001, 2.001, 1.549], [-2.001, 6.003, 1.549], [0.0, 10.005, 3.098], [-4.002, 6.003, 3.098], [-4.002, 10.005, 3.098], [0.0, 2.001, 3.098], [0.0, 6.003, 3.098], [-4.002, 4.002, 4.406], [-4.002, 8.004, 4.406], [0.0, 0.0, 4.406], [0.0, 4.002, 4.406], [0.0, 8.004, 4.406], [-6.0, 3.999, 5.716], [2.001, 3.998, 5.714], [2.0, 8.001, 5.713], [-2.001, 3.997, 5.718], [-2.001, 7.996, 5.718], [-5.999, 6.003, 7.26], [-2.006, 1.995, 7.26], [-1.996, 10.001, 7.257], [1.993, 6.002, 7.256], [-2.005, 5.996, 7.267], [-0.002, 1.956, 8.809], [-4.0, 9.984, 8.806], [0.0, 6.001, 8.82], [-4.006, 2.009, 8.827], [-4.007, 6.009, 8.832], [0.003, 3.967, 10.056], [0.009, 8.015, 10.114], [-4.01, 11.96, 10.109], [-4.012, 4.016, 10.114], [-4.001, 8.016, 10.118], [-1.968, 3.977, 11.49], [-6.035, 7.872, 11.497], [2.006, 7.967, 11.539], [-1.968, 8.048, 11.607], [-6.041, 3.86, 11.614], [2.301, 5.886, 12.589], [-2.176, 2.015, 12.616], [-2.124, 5.984, 12.64], [0.023, 4.574, 12.646], [-5.884, 5.907, 12.661], [-3.117, 10.094, 12.709], [0.118, 7.195, 12.707], [-3.951, 4.119, 12.71], [-0.071, 0.561, 12.723], [-4.041, 7.725, 12.719], [-0.742, 9.684, 12.755], [-1.176, 3.485, 14.632], [-5.469, 4.292, 14.679], [-2.482, 7.5, 14.699], [-4.368, 9.108, 14.749], [-3.566, 2.687, 14.739], [-0.615, 5.884, 14.734], [0.673, 1.894, 14.736], [1.275, 4.275, 14.721], [-1.68, 1.065, 14.789], [1.722, 6.703, 14.809], [-4.877, 6.676, 14.804], [-3.047, 5.102, 14.795], [-3.859, 11.445, 14.833], [-0.104, 8.333, 14.842], [-1.976, 9.9, 14.904], [-6.306, 6.915, 16.846], [-6.83, 4.515, 16.837], [-3.39, 10.119, 16.916], [-3.902, 7.719, 16.856], [-0.178, 4.502, 16.8], [-0.704, 2.118, 16.829], [2.746, 7.712, 16.885], [2.225, 5.305, 16.847], [-2.041, 6.118, 16.837], [-2.56, 3.714, 16.822], [0.9, 9.326, 16.869], [0.343, 6.917, 16.874], [-4.446, 5.306, 16.875], [-4.962, 2.93, 16.868], [-1.526, 8.509, 16.891], [0.287, 3.137, 18.933], [-0.234, 0.738, 18.915], [-4.797, 10.334, 18.96], [-5.314, 7.939, 18.96], [-1.588, 4.734, 18.932], [-2.103, 2.339, 18.919], [1.346, 7.934, 18.954], [0.806, 5.528, 18.92], [-3.454, 6.339, 18.963], [-3.972, 3.943, 18.95], [-0.516, 9.54, 18.928], [-1.063, 7.131, 18.946], [-5.846, 5.546, 18.961], [-2.37, 11.152, 18.957], [-2.927, 8.742, 18.975], [-1.128, 3.356, 21.033], [-1.637, 0.956, 20.982], [1.791, 6.537, 21.025], [1.284, 4.164, 21.025], [-3.006, 4.964, 21.081], [-3.504, 2.561, 20.981], [-0.068, 8.151, 21.006], [-0.6, 5.752, 21.019], [-4.857, 6.566, 21.096], [-5.383, 4.182, 21.055], [-1.913, 9.77, 21.024], [-2.459, 7.367, 21.039], [0.74, 1.756, 21.042], [-3.789, 11.363, 21.002], [-4.328, 8.966, 21.084]]}, "structure_relaxed_in_r2scan": {"lattice_angstrom": [[4.002, 8.004, 0.0], [-8.004, 4.002, 0.0], [4.983, 1.348, 37.895]], "species": ["Cu", "Cu", "Cu", "Cu", "Cu", "Cu", "Cu", "Cu", "Cu", "Cu", "Cu", "Cu", "Cu", "Cu", "Cu", "Cu", "Cu", "Cu", "Cu", "Cu", "Cu", "Cu", "Cu", "Cu", "Cu", "Cu", "P", "P", "P", "P", "P", "In", "In", "In", "In", "In", "P", "P", "P", "P", "P", "Ga", "Ga", "Ga", "Ga", "Ga", "P", "P", "P", "P", "P", "In", "In", "In", "In", "In", "P", "P", "P", "P", "P", "Ga", "Ga", "Ga", "Ga", "Ga", "P", "P", "P", "P", "P", "In", "In", "In", "In", "In", "P", "P", "P", "P", "P", "Ga", "Ga", "Ga", "Ga", "Ga", "P", "P", "P", "P", "P", "In", "In", "In", "In", "In", "P", "P", "P", "P", "P", "Ga", "Ga", "Ga", "Ga", "Ga", "P", "P", "P", "P", "P", "Cu", "Cu", "Cu", "Cu", "Cu", "Cu", "Cu", "Cu", "Cu", "Cu", "Cu", "Cu", "Cu", "Cu", "Cu", "Cu", "Cu", "Cu", "Cu", "Cu", "Cu", "Cu", "Cu", "Cu", "Cu", "Cu", "Cu", "Cu", "Cu", "Cu", "Cu", "Cu", "Cu", "Cu", "Cu", "Cu", "Cu", "Cu", "Cu", "Cu", "Cu", "Cu", "Cu", "Cu", "Cu", "Cu", "Cu", "Cu", "Cu", "Cu", "Cu", "Cu", "Cu", "Cu", "Cu", "Cu", "Cu", "Cu", "Cu", "Cu", "Cu", "Cu", "Cu", "Cu", "Cu", "Cu", "Cu", "Cu", "Cu", "Cu", "Cu"], "cartesian_positions_angstrom": [[-4.029, 7.895, -14.897], [-2.21, 6.282, -14.88], [2.176, 5.509, -14.849], [-5.086, 3.099, -14.794], [0.722, 9.502, -14.78], [-6.96, 4.701, -14.764], [-0.268, 4.746, -14.796], [-6.432, 7.128, -14.771], [0.222, 7.064, -14.785], [-4.564, 5.49, -14.76], [-0.768, 2.297, -14.709], [-3.486, 10.321, -14.734], [-1.645, 8.674, -14.726], [-2.652, 3.872, -14.671], [2.588, 7.915, -14.551], [-6.118, 5.864, -12.729], [-3.667, 6.655, -12.761], [-1.854, 10.09, -12.705], [-2.186, 2.097, -12.703], [-4.186, 9.075, -12.706], [-1.15, 5.988, -12.731], [-4.051, 4.075, -12.638], [1.343, 6.024, -12.674], [-3.885, 11.768, -12.587], [-0.007, 8.283, -12.628], [0.042, 3.674, -12.616], [-2.092, 7.996, -11.66], [-5.896, 7.966, -11.635], [2.065, 8.017, -11.633], [-1.994, 4.099, -11.585], [-5.959, 3.997, -11.381], [-1.976, 2.032, -9.932], [1.983, 5.996, -9.926], [-1.992, 6.059, -9.875], [-2.005, 9.931, -9.846], [-5.973, 6.061, -9.836], [-3.971, 1.989, -8.351], [-0.004, 2.019, -8.34], [-4.028, 10.0, -8.339], [0.012, 6.014, -8.33], [-3.978, 6.017, -8.302], [-3.999, 3.993, -7.032], [-4.0, 8.016, -7.005], [0.007, 0.005, -7.04], [-0.006, 4.009, -7.024], [0.024, 8.01, -7.022], [-6.0, 4.001, -5.723], [1.996, 4.003, -5.712], [2.017, 8.005, -5.714], [-2.004, 4.002, -5.715], [-1.987, 8.01, -5.716], [-2.001, 10.005, -4.164], [-6.003, 6.003, -4.164], [2.001, 6.003, -4.164], [-2.001, 2.001, -4.164], [-2.001, 6.003, -4.164], [0.0, 10.005, -2.616], [-4.002, 6.003, -2.616], [-4.002, 10.005, -2.616], [0.0, 2.001, -2.616], [0.0, 6.003, -2.616], [-4.002, 4.002, -1.308], [-4.002, 8.004, -1.308], [0.0, 0.0, -1.308], [0.0, 4.002, -1.308], [0.0, 8.004, -1.308], [-6.003, 4.002, 0.0], [2.001, 4.002, 0.0], [2.001, 8.004, 0.0], [-2.001, 4.002, 0.0], [-2.001, 8.004, 0.0], [-2.001, 10.005, 1.549], [-6.003, 6.003, 1.549], [2.001, 6.003, 1.549], [-2.001, 2.001, 1.549], [-2.001, 6.003, 1.549], [0.0, 10.005, 3.098], [-4.002, 6.003, 3.098], [-4.002, 10.005, 3.098], [0.0, 2.001, 3.098], [0.0, 6.003, 3.098], [-4.002, 4.002, 4.406], [-4.002, 8.004, 4.406], [0.0, 0.0, 4.406], [0.0, 4.002, 4.406], [0.0, 8.004, 4.406], [-6.003, 3.996, 5.715], [1.999, 3.995, 5.711], [1.998, 7.998, 5.713], [-2.004, 3.996, 5.714], [-2.003, 7.994, 5.716], [-6.007, 5.999, 7.27], [-2.023, 1.994, 7.268], [-2.004, 9.996, 7.268], [1.996, 5.993, 7.265], [-2.009, 5.99, 7.276], [-0.016, 1.958, 8.804], [-4.005, 9.982, 8.817], [-0.001, 5.994, 8.817], [-4.019, 2.004, 8.835], [-4.013, 6.004, 8.838], [-0.004, 3.963, 10.061], [0.003, 7.999, 10.128], [-4.015, 11.972, 10.119], [-4.036, 4.008, 10.125], [-3.999, 8.006, 10.132], [-1.99, 3.963, 11.49], [-6.04, 7.848, 11.497], [1.998, 7.948, 11.551], [-1.951, 8.04, 11.62], [-6.088, 3.856, 11.617], [2.303, 5.855, 12.581], [-2.218, 2.006, 12.603], [-2.135, 5.971, 12.61], [0.008, 4.588, 12.622], [-5.884, 5.896, 12.641], [-3.138, 10.098, 12.731], [0.118, 7.172, 12.718], [-3.979, 4.118, 12.705], [-0.096, 0.591, 12.738], [-4.039, 7.725, 12.713], [-0.747, 9.675, 12.764], [-1.169, 3.47, 14.612], [-5.462, 4.28, 14.688], [-2.469, 7.492, 14.685], [-4.354, 9.095, 14.76], [-3.565, 2.672, 14.737], [-0.61, 5.866, 14.742], [0.682, 1.88, 14.746], [1.287, 4.261, 14.681], [-1.67, 1.054, 14.776], [1.733, 6.69, 14.797], [-4.869, 6.657, 14.789], [-3.039, 5.089, 14.78], [-3.848, 11.431, 14.831], [-0.094, 8.318, 14.845], [-1.965, 9.886, 14.91], [-6.293, 6.91, 16.828], [-6.82, 4.511, 16.84], [-3.368, 10.115, 16.919], [-3.889, 7.717, 16.857], [-0.164, 4.492, 16.799], [-0.7, 2.115, 16.825], [2.758, 7.704, 16.874], [2.23, 5.298, 16.834], [-2.031, 6.113, 16.828], [-2.549, 3.712, 16.815], [0.914, 9.32, 16.864], [0.36, 6.914, 16.87], [-4.429, 5.308, 16.88], [-4.952, 2.934, 16.871], [-1.512, 8.5, 16.892], [0.293, 3.144, 18.924], [-0.236, 0.75, 18.906], [-4.789, 10.338, 18.944], [-5.31, 7.949, 18.959], [-1.584, 4.745, 18.932], [-2.102, 2.351, 18.92], [1.354, 7.945, 18.954], [0.812, 5.538, 18.911], [-3.446, 6.351, 18.965], [-3.966, 3.957, 18.952], [-0.509, 9.55, 18.92], [-1.054, 7.141, 18.946], [-5.845, 5.558, 18.955], [-2.363, 11.166, 18.971], [-2.916, 8.753, 18.98], [-1.119, 3.389, 21.031], [-1.635, 0.992, 20.981], [1.805, 6.562, 21.016], [1.283, 4.195, 21.017], [-2.997, 5.001, 21.09], [-3.504, 2.593, 20.982], [-0.061, 8.186, 21.006], [-0.588, 5.785, 21.026], [-4.846, 6.594, 21.098], [-5.371, 4.217, 21.05], [-1.904, 9.802, 21.028], [-2.447, 7.396, 21.042], [0.742, 1.785, 21.044], [-3.79, 11.394, 20.991], [-4.319, 8.992, 21.079]]}}], "notes_on_the_results": {"notes": ["in cell 4 the two interfaces together are rich in the semiconductor's anions, as the search could choose among a face's endings and add atoms; a real contact with fewer to draw on could have another barrier", "in 1 of its 4 cells the two crystals have mixed, so the interface isn't abrupt: the barrier there is that of the mixed layer found, and not of the contact's own crystal and face, and the interface energy includes the heat of that reaction, as far as this thin cell and short search let it go", "the search could add or remove atoms at the chemical potentials given, as if from a reservoir, and the interface energy includes what that gained; had the two crystals been their only source, with pure elements left over or the alloy's proportions shifted, the same cells would give 1.17 J/m², or less if those elements reacted in turn", "along (001) this ordered alloy is a stack of pure planes, and the search tried only three of each face's four endings, so which parent compound's layer meets the contact, and a surplus of up to a plane, may come from that limit or from only a slight preference"]}, "run_times": ["structure search with the learned potential PET-MAD, 4 runs (147 to 196 atoms): 632 to 1,148 s each on 16 vCPUs (AMD EPYC, Intel Xeon).", "r²SCAN relaxation in our DFT code, 4 runs (147 to 196 atoms): 128 to 413 s each on 16 vCPUs (AMD EPYC).", "r²SCAN single point in our DFT code (147 atoms): 1,435 s on 16 vCPUs (AMD EPYC).", "r²SCAN single point in our DFT code, 3 runs (182 to 196 atoms): 261 to 279 s each on 60 vCPUs (AMD EPYC)."]}